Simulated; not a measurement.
{"material": "amorphous SiO₂/largely crystalline HfO₂ with an oxide layer of Na", "family": "dipole layers between amorphous silica and largely crystalline hafnia", "design": {"dopant": "Na", "codopant": null, "share": 50}, "added_cations_1e14_per_cm2": {"Na": 7.26}, "method": "Learned potentials made this structure. NEP89 quenched the two films, and PET-MAD relaxed them, and then, with every mass set to 25 u, melted the middle of the stack at 5000 K, held it at 3200 K for 4.5 ps, cooled it to 1400 K in 9 ps and then to 100 K, and relaxed it. r²SCAN at 500 eV (PAW, Γ point, dipole correction) then relaxed it for up to 12 steps, towards 0.12 eV/Å. Atoms tagged 0 stayed where the potentials put them, and those tagged 2 moved as one body. The undoped stacks' and crystalline oxides' values were calculated beforehand in the DFT code, with the same PAW files. A threshold shift is the vacuum step of a blank, which is the same stack with a layer of HfO₂, less this stack's.", "check_against_measurements": "This method missed its check: for six elements, differences between mean shifts were 0.32 V off, where 0.25 was allowed and predicting no change gives 0.44. That supports a large change's direction, and not its size. The other quantities are unchecked. No measured shift was compared for Na.", "limits": "There is no silicon channel, gate metal or fixed charge, and the layer was put at the interface by hand. The potentials have no explicit long-range electrostatics. PET-MAD's energies favour large dipoles more than r²SCAN's do, so it probably exaggerates differences between layers. The slab's free faces can set its gap. The melt's height is fixed by an assumed volume for each oxide, which the added thickness mostly repeats.", "note": "This is one small glass. Its step scatters from glass to glass by 0.6 to 1.2 V, depending on the layer, so only the mean of many is a prediction. A state's shares are as the DFT code divides it among the atoms, and another division would give other shares.", "zero_of_the_shifts": "The blank only adds HfO₂ to HfO₂, which should shift nothing, yet its vacuum step lies 0.26 ± 0.05 V from that of the stack with no layer, for an unknown cause. So the zero of these shifts is unsure by about that much, and those from the blank were mostly more negative than the measured ones.", "threshold_shift_of_all_cells_V": {"mean": -1.595, "standard_error": 0.097, "cells": 127, "mean_from_the_stack_with_no_layer": -1.33}, "r2SCAN": {"vacuum_step_hafnia_less_silica_eV": 2.0, "slab_gap_eV": 1.847, "highest_filled_state_shares": {"O": 0.93, "Si": 0.0, "Hf": 0.06, "Na": 0.01}, "lowest_empty_state_shares": {"O": 0.62, "Si": 0.29, "Hf": 0.01, "Na": 0.08}, "threshold_shift_V": -3.57, "largest_force_left_eV_per_angstrom": 0.115, "dopants": {"Na": {"effective_coordination_number": 3.72, "oxygen_bond_angstrom": 2.332, "share_of_its_oxygens_on_Si": 0.69, "share_of_its_oxygens_on_Hf": 0.5}}, "Si_O_Si_bridges": 41, "oxygens_on_one_Si": 13, "O_O_bonds": 0}, "structure_from_the_learned_potentials": {"cell_angstrom": [10.5, 10.5, 28.0], "elements": "O Si Si O O Si Si O O Si O O O O O O Si Si O O O O O Si O O O O O Si O O Si Si Si O O O O O Si O Si O O Si O Si O O O O O O Si Si Si O Si O Si O O O O O Si Si Si O O O O O O O Hf O O Hf Hf O Hf O Hf O O Hf O O O Hf O O Hf O Hf O O Hf O O O O Hf O O O Hf Hf O O O Hf O Hf O Hf O O O Hf O Hf O Hf O O O Hf O O Hf O O Hf O Hf O O O Hf O O Na Na O O Na Na O Na O Na Na Na", "tags": "011101101001001000001100111100000101100011010011010001100011010011011000122121121211212112122221111211222212211222212111211221121211122122112122111111111111", "positions_angstrom": [[3.617, 1.126, 7.264], [9.772, 1.496, 11.527], [7.029, 3.193, 11.556], [7.447, 0.51, 9.802], [2.63, 7.328, 5.437], [5.782, 5.765, 12.299], [2.248, 1.395, 11.278], [6.095, 4.151, 5.674], [5.916, 6.744, 13.527], [1.507, 3.139, 6.06], [9.418, 0.23, 5.891], [1.912, 8.198, 9.907], [2.141, 4.634, 5.821], [0.182, 6.115, 5.883], [6.29, 3.029, 10.063], [10.441, 2.784, 5.728], [6.279, 2.517, 5.864], [1.749, 6.162, 6.213], [7.219, 9.412, 6.743], [8.988, 1.961, 7.814], [2.36, 10.308, 11.569], [8.551, 2.584, 11.736], [2.459, 2.173, 5.163], [8.832, 9.543, 6.844], [4.528, 4.665, 12.393], [4.32, 8.895, 10.594], [9.644, 10.345, 14.557], [2.757, 7.705, 12.41], [9.32, 8.074, 6.447], [2.61, 7.685, 8.533], [4.846, 8.746, 6.204], [6.202, 2.205, 7.463], [6.778, 5.261, 6.665], [9.418, 9.433, 13.275], [9.443, 6.507, 6.819], [9.974, 1.375, 9.931], [5.95, 2.444, 12.525], [1.699, 2.822, 7.655], [9.465, 6.393, 8.451], [7.808, 2.2, 5.413], [7.052, 0.651, 16.0], [5.7, 6.61, 10.864], [3.26, 8.761, 5.98], [0.67, 5.092, 10.147], [5.09, 1.649, 5.148], [9.194, 1.832, 6.189], [2.548, 1.623, 9.674], [2.769, 8.745, 11.263], [9.324, 9.931, 8.342], [9.242, 6.837, 11.036], [3.969, 6.852, 8.846], [2.619, 8.9, 7.458], [6.53, 4.688, 8.164], [8.103, 8.491, 13.1], [4.437, 3.068, 12.923], [3.077, 2.262, 8.291], [6.088, 8.315, 7.11], [6.265, 6.781, 6.62], [10.104, 6.174, 9.911], [0.819, 1.951, 11.895], [3.602, 1.123, 5.633], [3.467, 2.243, 11.883], [8.343, 5.433, 6.32], [1.749, 6.509, 7.821], [9.423, 0.011, 12.032], [0.056, 8.275, 13.255], [5.746, 3.326, 8.541], [8.752, 0.816, 9.004], [5.023, 7.623, 9.836], [5.972, 8.356, 8.743], [3.092, 10.142, 5.13], [4.138, 3.494, 8.391], [10.221, 6.426, 17.92], [0.258, 7.938, 20.846], [0.306, 9.69, 22.801], [6.948, 2.511, 19.02], [1.672, 9.688, 21.326], [6.928, 4.561, 16.831], [10.101, 2.406, 18.32], [6.921, 2.681, 21.345], [1.461, 7.815, 18.321], [5.51, 0.936, 20.856], [8.414, 2.79, 17.336], [1.833, 4.395, 17.184], [9.513, 4.432, 22.437], [3.386, 8.056, 18.098], [8.365, 9.686, 22.866], [0.159, 4.467, 18.523], [4.59, 5.744, 18.468], [8.032, 4.431, 21.058], [9.633, 4.24, 16.422], [6.921, 6.182, 21.344], [3.108, 9.686, 22.861], [8.367, 6.185, 22.866], [1.672, 2.687, 21.323], [5.98, 9.679, 19.011], [5.319, 7.774, 18.492], [6.805, 9.935, 14.973], [8.583, 4.539, 18.593], [6.924, 9.683, 21.34], [1.193, 9.625, 19.187], [3.259, 0.846, 18.24], [5.551, 2.681, 22.817], [5.505, 4.431, 20.858], [1.671, 6.188, 21.326], [2.787, 7.938, 21.042], [8.304, 0.429, 17.099], [8.035, 7.933, 21.053], [9.511, 7.934, 22.436], [6.274, 4.531, 18.7], [6.868, 6.422, 19.199], [5.507, 7.927, 20.858], [8.366, 2.681, 22.87], [9.513, 0.935, 22.435], [5.552, 6.18, 22.817], [9.496, 6.544, 13.169], [0.255, 4.437, 20.845], [5.168, 1.043, 18.669], [0.522, 5.52, 13.496], [8.33, 6.211, 14.752], [0.308, 2.687, 22.802], [3.128, 4.419, 18.631], [3.928, 2.86, 14.38], [4.254, 4.435, 22.438], [5.55, 9.684, 22.807], [6.972, 7.923, 14.97], [1.759, 5.94, 19.27], [2.789, 0.936, 21.04], [4.645, 3.162, 18.287], [4.254, 7.934, 22.438], [5.971, 7.528, 16.606], [0.912, 8.395, 16.516], [1.268, 1.052, 18.564], [2.785, 4.44, 21.042], [0.307, 6.185, 22.803], [9.886, 9.718, 16.379], [0.26, 0.941, 20.844], [4.255, 0.934, 22.437], [0.806, 0.628, 16.733], [1.803, 2.937, 19.305], [8.038, 0.934, 21.05], [8.57, 5.943, 16.867], [3.108, 2.687, 22.853], [3.108, 6.188, 22.858], [0.955, 4.046, 15.145], [0.047, 3.312, 9.021], [7.517, 2.145, 15.542], [7.104, 4.767, 12.0], [5.516, 0.554, 10.918], [8.018, 8.844, 10.627], [5.612, 0.921, 16.728], [2.189, 5.535, 11.978], [8.581, 8.102, 16.326], [1.859, 7.64, 14.499], [3.31, 1.067, 15.929], [5.53, 3.279, 15.78]]}, "structure_after_r2SCAN": {"cell_angstrom": [10.5, 10.5, 28.0], "elements": "O Si Si O O Si Si O O Si O O O O O O Si Si O O O O O Si O O O O O Si O O Si Si Si O O O O O Si O Si O O Si O Si O O O O O O Si Si Si O Si O Si O O O O O Si Si Si O O O O O O O Hf O O Hf Hf O Hf O Hf O O Hf O O O Hf O O Hf O Hf O O Hf O O O O Hf O O O Hf Hf O O O Hf O Hf O Hf O O O Hf O Hf O Hf O O O Hf O O Hf O O Hf O Hf O O O Hf O O Na Na O O Na Na O Na O Na Na Na", "tags": "011101101001001000001100111100000101100011010011010001100011010011011000122121121211212112122221111211222212211222212111211221121211122122112122111111111111", "positions_angstrom": [[3.617, 1.126, 7.264], [9.832, 1.527, 11.506], [7.072, 3.219, 11.548], [7.463, 0.526, 9.812], [2.63, 7.328, 5.437], [5.84, 5.797, 12.297], [2.304, 1.42, 11.282], [6.095, 4.151, 5.674], [6.004, 6.842, 13.45], [1.507, 3.139, 6.06], [9.418, 0.23, 5.891], [1.932, 8.232, 9.897], [2.141, 4.634, 5.821], [0.182, 6.115, 5.883], [6.323, 3.048, 10.048], [10.441, 2.784, 5.728], [6.279, 2.517, 5.864], [1.749, 6.162, 6.213], [7.219, 9.412, 6.743], [8.988, 1.961, 7.814], [2.405, 10.332, 11.561], [8.598, 2.608, 11.686], [2.459, 2.173, 5.163], [8.832, 9.543, 6.844], [4.594, 4.686, 12.401], [4.336, 8.884, 10.598], [9.751, 10.496, 14.466], [2.765, 7.718, 12.413], [9.32, 8.074, 6.447], [2.61, 7.685, 8.533], [4.846, 8.746, 6.204], [6.202, 2.205, 7.463], [6.778, 5.261, 6.665], [9.489, 9.509, 13.253], [9.443, 6.507, 6.819], [10.012, 1.393, 9.902], [6.003, 2.458, 12.508], [1.699, 2.822, 7.655], [9.465, 6.393, 8.451], [7.808, 2.2, 5.413], [7.068, 0.928, 15.896], [5.721, 6.576, 10.819], [3.26, 8.761, 5.98], [0.648, 5.131, 10.156], [5.09, 1.649, 5.148], [9.194, 1.832, 6.189], [2.559, 1.631, 9.666], [2.784, 8.758, 11.268], [9.324, 9.931, 8.342], [9.188, 6.883, 11.026], [3.969, 6.852, 8.846], [2.619, 8.9, 7.458], [6.53, 4.688, 8.164], [8.129, 8.649, 13.05], [4.499, 3.089, 12.921], [3.077, 2.262, 8.291], [6.088, 8.315, 7.11], [6.265, 6.781, 6.62], [10.047, 6.18, 9.938], [0.875, 2.006, 11.855], [3.602, 1.123, 5.633], [3.539, 2.264, 11.851], [8.343, 5.433, 6.32], [1.749, 6.509, 7.821], [9.534, 0.021, 11.946], [0.08, 8.308, 13.242], [5.746, 3.326, 8.541], [8.772, 0.82, 9.019], [5.031, 7.614, 9.842], [5.972, 8.356, 8.743], [3.092, 10.142, 5.13], [4.138, 3.494, 8.391], [10.206, 6.712, 17.938], [0.308, 8.228, 20.759], [0.356, 9.979, 22.714], [6.96, 2.767, 18.923], [1.722, 9.977, 21.239], [6.92, 4.816, 16.772], [10.131, 2.674, 18.205], [6.971, 2.97, 21.258], [1.466, 8.089, 18.294], [5.56, 1.225, 20.769], [8.425, 3.069, 17.247], [1.87, 4.723, 17.079], [9.563, 4.722, 22.35], [3.387, 8.344, 18.016], [8.415, 9.975, 22.779], [0.177, 4.735, 18.458], [4.618, 6.051, 18.519], [8.082, 4.72, 20.971], [9.619, 4.555, 16.406], [6.971, 6.472, 21.257], [3.158, 9.975, 22.774], [8.417, 6.475, 22.779], [1.722, 2.976, 21.236], [6.008, 9.96, 18.92], [5.322, 8.065, 18.432], [6.837, 10.204, 14.859], [8.59, 4.765, 18.557], [6.974, 9.972, 21.253], [1.217, 9.925, 19.085], [3.294, 1.134, 18.177], [5.601, 2.971, 22.73], [5.555, 4.72, 20.771], [1.721, 6.477, 21.239], [2.837, 8.228, 20.955], [8.336, 0.718, 16.972], [8.085, 8.222, 20.966], [9.561, 8.224, 22.349], [6.292, 4.802, 18.642], [6.98, 6.732, 18.986], [5.557, 8.216, 20.771], [8.416, 2.97, 22.783], [9.563, 1.224, 22.348], [5.602, 6.469, 22.73], [9.454, 6.615, 13.197], [0.305, 4.726, 20.758], [5.208, 1.326, 18.61], [0.433, 5.516, 13.437], [8.347, 6.465, 14.804], [0.358, 2.977, 22.715], [3.15, 4.71, 18.544], [3.964, 2.868, 14.36], [4.304, 4.725, 22.352], [5.6, 9.973, 22.72], [6.996, 8.179, 14.955], [1.796, 6.222, 19.186], [2.839, 1.225, 20.953], [4.669, 3.458, 18.173], [4.304, 8.224, 22.352], [5.909, 7.819, 16.508], [0.903, 8.625, 16.468], [1.306, 1.345, 18.478], [2.835, 4.729, 20.955], [0.357, 6.475, 22.716], [9.93, 9.986, 16.342], [0.31, 1.23, 20.757], [4.305, 1.224, 22.35], [0.853, 0.9, 16.63], [1.825, 3.238, 19.203], [8.088, 1.223, 20.963], [8.52, 6.258, 16.958], [3.158, 2.976, 22.766], [3.158, 6.478, 22.771], [0.901, 4.094, 15.176], [0.105, 3.322, 9.091], [7.499, 2.426, 15.427], [7.159, 4.792, 11.98], [5.627, 0.5, 11.146], [8.05, 8.897, 10.728], [5.642, 1.157, 16.657], [2.174, 5.554, 12.068], [8.55, 8.406, 16.298], [1.84, 7.674, 14.578], [3.336, 1.098, 15.907], [5.434, 3.477, 15.866]]}, "run_times": ["melt and quench of 2 cells with the learned potential PET-MAD, 64 runs (156 atoms): 2,113 to 5,849 s each on 4 vCPUs (AMD EPYC, Intel Xeon).", "r²SCAN relaxation, 127 runs (156 atoms): 108 to 734 s each on 16 vCPUs (AMD EPYC, Intel Xeon).", "HSE06 single point, 4 runs (156 atoms): 373 to 751 s each on 16 vCPUs (AMD EPYC, Intel Xeon)."]}